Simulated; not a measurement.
{"formula": "Gd8Sn3O8", "space_group": "C2/m", "property": "surface energy and work function", "of": {"face": "(0 0 1)", "termination": "half a plane of Sn, with O at 0.95 Å beneath it as cut"}, "method": {"name": "r²SCAN on a slab", "program": "dft", "known_error": "In our r²SCAN tests on four faces of Fe and Ni, work functions were 0.25 to 1.0 eV too low, and Fe's mean surface energy matched measurement; other magnets' are untested."}, "notes": ["The slab was started in the crystal's magnetic order, and no other was tried at the face.", "The surface stress is rough: in our test on one face of a metal, it went from 0.8 to 1.9 N/m with the mesh and the thickness.", "The moments are sizes, for each element's outermost atoms, however deep those lie. Each is within a sphere whose radius is about 0.4 of its atom's shortest bond, so a change in that bond at the face changes the value by that alone.", "The cut leaves half of one plane on each side, and a face that ends in a whole plane can have very different values.", "The cut breaks 14.9 Gd–Sn (3.45 to 3.56 Å), 7.5 Gd–O (2.25 Å) and 3.7 Sn–Sn (3.61 Å) bonds per nm², for the two new faces together.", "The slab is bare and stoichiometric. A learned potential (PET-OMat, with Tb for Gd) chose its cut and starting positions, from which r²SCAN relaxed it. A reconstruction may have been missed, and no other thickness was tried.", "The values leave out spin–orbit coupling.", "The remaining notes are on the crystal's structure and ground state.", "Without a U, r²SCAN can turn an insulating oxide or halide with moments into a metal.", "r²SCAN can choose the wrong magnetic order in a metal."], "caution": "The crystal's structure or ground state is in some doubt; see the notes after the results.", "values": {"surface_energy_J_per_m2": 0.89, "work_function_eV": 3.12, "tensile_surface_stress_averaged_over_directions_N_per_m": 1.0, "outer_atoms_move_out_from_slab_middle_A": {"Sn": -0.6}, "moment_within_spheres_of_topmost_atoms_μB": {"Gd": 6.82}, "their_moment_within_spheres_in_the_crystal_μB": {"Gd": 6.84}}, "structure": {"cell": {"a": 14.07, "b": 3.809, "c": 14.999, "beta": 111.19}, "sites": [["Gd", "4i", 0.1214, 0, 0.6476], ["Gd", "4i", 0.2815, 0, 0.9137], ["Gd", "4i", 0.3556, 0, 0.5762], ["Gd", "4i", 0.4483, 0, 0.1782], ["Sn", "2a", 0, 0, 0], ["Sn", "4i", 0.1619, 0, 0.2499], ["O", "4i", 0.1213, 0, 0.7939], ["O", "4i", 0.1685, 0, 0.5118], ["O", "4i", 0.2946, 0, 0.0677], ["O", "4i", 0.471, 0, 0.3672]], "relaxed_in": "r²SCAN", "starting_structure": "a guess, made by putting other elements into another crystal's structure, and relaxing or resizing it with learned potentials", "slab": {"atoms": 38, "thickness_A": 14.0, "surface_cell": {"a": 3.81, "b": 14.07, "gamma": 90.0}}}, "ground_state": {"method": "r²SCAN", "program": "dft", "energy_above_hull_meV_per_atom": 0, "magnetic_order": "antiferromagnetic", "kind_of_order_is_decided_in_this_method": false}, "notes_on_the_results": {"notes": ["The remaining notes are on the crystal's structure and ground state.", "The magnetic order is undecided, since the lowest states are too close to rank with confidence."]}, "run_times": {"this_property": ["The learned potential PET-OMat, first guess at the structure, which DFT may not use (19 atoms): 9 s on 4 vCPUs (AMD EPYC).", "The learned potential PET-OMat, screening and relaxations of candidate slabs, 3 runs (at most 96 atoms): from 56 s (1 face) to 6.2 min (16 faces) on 16 vCPUs (AMD EPYC), summing to 10 min.", "r²SCAN relaxation in a fixed cell, 2 runs (76 atoms, 20 k-points, spin-polarised, cell with vacuum): 11 min (7 steps) and 17 min (9 steps) on 32 vCPUs (AMD EPYC).", "r²SCAN relaxation in a fixed cell, 2 runs (38 atoms, 30 k-points, spin-polarised, cell with vacuum, 6 steps): 3.9 to 6.2 min each on 16 vCPUs (AMD EPYC).", "r²SCAN single point, 4 runs (spin-polarised): from 4.0 min (38 atoms, 300 k-points) to 16 min (76 atoms, 30 k-points, cell with vacuum) on 32 vCPUs (AMD EPYC), summing to 34 min.", "r²SCAN single point, 4 runs (spin-polarised): from 4.1 min to 8.0 min (both of those: 38 atoms, 60 k-points, cell with vacuum) on 16 vCPUs (AMD EPYC), summing to 22 min.", "Together these used 44 vCPU-hours.", "These runs were for 4 cuts of its faces together."]}}